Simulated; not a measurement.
{"formula": "NaGaTeO5", "space_group": "C2/c", "property": "Bader charges", "method": {"name": "r²SCAN, with Bader's analysis of the density", "program": "our DFT code", "known_error": "In our tests on over 100 crystals, our DFT code's and VASP's mean charges of an element differed by 0.01 e in the median, and by about 0.3 e at most, in perchlorates, where our DFT code's match a calculation with all the electrons."}, "notes": ["A Bader charge is not an oxidation state: in a salt it's usually smaller, and in an alloy it also counts how the atoms share the space.", "Our own script averages the atoms' charges, and gives any maximum of the density on a bond between two like atoms of a non-metal or metalloid to those atoms.", "The values leave out spin–orbit coupling.", "The remaining notes are on the crystal's structure and ground state.", "The gap in r²SCAN is typically 20 to 30% too narrow, by our tests."], "values": {"mean_charges_e": {"Na": 0.9, "Ga": 1.99, "Te": 3.52, "O": -1.28}, "mean_basin_volumes_Å3": {"Na": 8.5, "Ga": 8.7, "Te": 8.3, "O": 14.7}}, "structure": {"cell": {"a": 6.675, "b": 8.992, "c": 7.277, "beta": 114.9}, "sites": [["Na", "4e", 0, 0.3353, 0.25], ["Ga", "4e", 0, 0.6908, 0.25], ["Te", "4a", 0, 0, 0], ["O", "4e", 0, 0.0766, 0.25], ["O", "8f", 0.1095, 0.1922, 0.6075], ["O", "8f", 0.2019, 0.4397, 0.9243]], "relaxed_in": "r²SCAN", "starting_structure": "a calculated one from the Alexandria database"}, "ground_state": {"method": "r²SCAN", "program": "our DFT code", "energy_above_hull_meV_per_atom": 0, "magnetic_order": "none"}, "run_times": {"this_property": ["Our DFT code, r²SCAN single point with Bader charges (16 atoms, 245 k-points): 14 s on 16 vCPUs (Intel Xeon)."]}}